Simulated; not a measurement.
{"formula": "BaLaCuO3", "space_group": "Cmcm", "property": "lattice thermal conductivity", "of": {"temperature_K": 300}, "method": {"name": "harmonic phonons by finite displacements in r²SCAN", "program": "Our DFT code for the forces and phonopy 4.13 for the interpolation, with our own scripts for the force constants and sums", "known_error": "In our tests of r²SCAN, 11 of 136 crystals with a measured structure had an imaginary mode, and in 7 crystals whose lowest mode was at 20i to 73i cm⁻¹, VASP's lay within 9 cm⁻¹ of it."}, "notes": ["Wavevectors q are in the reciprocal axes of the conventional cell. After ≡ comes the shortest equivalent one.", "The remaining notes are on the crystal's structure and ground state.", "r²SCAN binds monovalent Cu in oxides too weakly against divalent Cu and the metal, by about 0.1 eV for each Cu atom in our test against measurement. So it makes Cu₂O unstable against CuO and Cu, though the real one is stable.", "r²SCAN puts Cu's and Ag's filled d levels too high, so such a compound's gap is typically 0.8 to 1.5 eV too narrow, and can close."], "values": {"conductivity_W_per_m_K": null}, "structure": {"cell": {"a": 3.969, "b": 13.533, "c": 8.491}, "sites": [["Ba", "4c", 0, 0.3051, 0.25], ["La", "4a", 0, 0, 0], ["Cu", "4c", 0, 0.6123, 0.25], ["O", "4c", 0, 0.9215, 0.25], ["O", "8f", 0, 0.3862, 0.5395]], "relaxed_in": "r²SCAN", "starting_structure": "a calculated one from the Alexandria database"}, "ground_state": {"method": "r²SCAN", "program": "our DFT code", "energy_above_hull_meV_per_atom": 41, "magnetic_order": "none"}, "notes_on_the_results": {"notes": ["No conductivity was calculated, since the Boltzmann equation needs every phonon to be real.", "There are imaginary modes at 2 of the 6 wavevectors that were calculated. The lowest calculated mode is 35i cm⁻¹ at the zone-boundary point q = (1, 0, 0) ≡ (0, 1, 0). It has 39% of its kinetic energy on La, 22% on Ba, 21% on Cu and 18% on O, and moves the atoms mostly along c. O moves furthest. So the crystal would distort at 0 K, unless zero-point motion prevents it. Heat can make such a structure stable, which harmonic phonons can't show."]}, "run_times": {"this_property": ["Our DFT code, r²SCAN single point, 15 runs (12 atoms, 80 k-points): 14 to 26 s each on 4 vCPUs (AMD EPYC), summing to 5.8 min.", "Our DFT code, r²SCAN single point, 41 runs (24 atoms, 40 k-points): 13 to 29 s each on 16 vCPUs, summing to 12 min.", "Our DFT code, r²SCAN DFPT permittivity and Born charges with their ground state (12 atoms, 80 k-points, further k-points of its own for the field's response): 14 s on 16 vCPUs (AMD EPYC).", "phonopy, phonon spectrum and thermal properties from given force constants (12 atoms): 4 s on 4 vCPUs (AMD EPYC).", "phonopy, phonon density of states from given force constants (12 atoms): 3 s on 4 vCPUs (AMD EPYC).", "Together these used 3.7 vCPU-hours."]}}